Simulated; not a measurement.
{"formula": "V2O5", "space_group": "C2/m", "property": "large polarons", "method": {"name": "r²SCAN, by Fröhlich's model and Feynman's solution of it, from the band masses, the Born charges and the vibrations at Γ", "program": "dft", "known_error": "In our tests on six simple semiconductors and halides, the electrons' coupling lay within 20% of the value that follows from measurements in five (listed by Devreese, arXiv:cond-mat/0004497) and was half of it in CuCl (whose measured phonon we took from memory), and holes, edges of d or f bands and compounds of Pb, Bi or Po weren't tested."}, "notes": ["Masses are in electron masses, at the polar phonons' energy from each band edge, and α is the Fröhlich coupling. The model leaves out short-range forces, which can trap a carrier whatever its α.", "Here k is in the reciprocal vectors of the cell that is given.", "The remaining notes are on the crystal's structure and ground state.", "In our tests on thirteen oxides of pentavalent V, the gap in r²SCAN was from 13% narrower than the measured one to 30% wider, and more often wider."], "caution": "The crystal's structure or ground state is in some doubt; see the notes after the results.", "values": {"electron_frohlich_coupling": 2.75, "electron_polaron_binding_meV": 259, "electron_polaron_mass_m_e": 6.2, "hole_frohlich_coupling": 3.36, "hole_polaron_binding_meV": 329, "hole_polaron_mass_m_e": 9.7, "mean_longitudinal_polar_phonon_meV": 92}, "structure": {"cell": {"a": 11.46, "b": 3.545, "c": 4.395, "beta": 90.1}, "sites": [["V", "4i", 0.1483, 0, 0.1108], ["O", "2a", 0, 0, 0], ["O", "4i", 0.1456, 0, 0.4688], ["O", "4i", 0.3186, 0, -0.0035]], "relaxed_in": "r²SCAN", "starting_structure": "a calculated one from the Open Quantum Materials Database"}, "ground_state": {"method": "r²SCAN", "program": "dft", "energy_above_hull_meV_per_atom": 13, "magnetic_order": "none"}, "notes_on_the_results": {"notes": ["ε∞ is 5.04 and ε₀ is 16.1, and 1/ε∞ − 1/ε₀, as a mean over directions, is 0.129. The longitudinal polar modes that screen most lie between 59 and 133 meV.", "Electrons, at the zone-boundary point k = (1, 0, 0): the conductivity mass is 3.1, and α uses ⟨√m⟩² = 3.0. Summed over the polar modes, α is 2.75, and with a mean phonon of 91 meV the length √(ħ/2mω) is 3.7 Å. The polaron is bound by 259 meV, and its mass is 6.2. With the band's anisotropy, the coupling adds to the polaron's mass, to first order, as α = 3.42 would in a round band. By direction and band, the masses run from about 1.3 to 9.4 or more, so one mass stands for them only roughly. So heavy a carrier, with so short a length, may really be a small polaron, which this model doesn't describe. Many carriers would lie further from the edge than the band was followed, so the conductivity mass and the polaron's mass are rough. The band is no ellipsoid, and by a rough estimate its warping could change the polaron's mass by a tenth to a fifth.", "Holes, at the zone-boundary point k = (1, 0, −0.5): the conductivity mass is 3.0, and α uses ⟨√m⟩² = 4.4. Summed over the polar modes, α is 3.36, and with a mean phonon of 93 meV the length √(ħ/2mω) is 3.0 Å. The polaron is bound by 329 meV, and its mass is 9.7. With the band's anisotropy, the coupling adds to the polaron's mass, to first order, as α = 5.37 would in a round band. By direction and band, the masses run from about 0.87 to 23 or more, so one mass stands for them only roughly. So heavy a carrier, with so short a length, may really be a small polaron, which this model doesn't describe. Many carriers would lie further from the edge than the band was followed, so the conductivity mass and the polaron's mass are rough. The band is no ellipsoid, and by a rough estimate its warping could change the polaron's mass by a tenth to a fifth. Another valley at the zone-boundary point k = (0.5, 0.5, −0.5), 0.06 eV further from the gap, is left out.", "Each band within 0.12 eV of an edge is calculated out to 0.4 Å⁻¹ from it, and interpolated smoothly between the calculated directions. The conductivity mass is from the carriers' mean squared speed in those bands, by Boltzmann's weights. Their kT is set to two fifths of the phonons' energy, so that a parabolic band's current would be carried at that energy.", "For the coupling and the range of masses, a band is taken as a parabola in each direction, which understates α and the polaron's mass where it flattens further out. Where it doesn't reach the phonons' energy, the parabola is fitted where it comes nearest to that, and is rough. In the coupling, a split-off band counts by its Boltzmann factor at 300 K, or is left out if it's over 0.04 eV away and flat in some direction. A polaron's mass is the conductivity mass times the factor that Feynman's whole solution gives for the ellipsoid that best fits its band.", "The remaining notes are on the crystal's structure and ground state.", "The crystal lies 13 meV per atom above another structure of this formula, one from our own calculations in space group P4/n."]}, "run_times": {"this_property": ["r²SCAN DFPT Γ-point phonons, permittivity and Born charges with their ground state (7 atoms, 162 k-points, further k-points of its own for the field's response): 14 s on 16 vCPUs (AMD EPYC).", "r²SCAN single point with band energies, 6 runs (7 atoms, 120 k-points): from 6 s (bands at 7 k-points) to 10 s (bands at 169 k-points) on 4 vCPUs, summing to 45 s.", "Together these used 6.7 vCPU-minutes."]}}